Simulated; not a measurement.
{"formula": "Sc4HfZr3", "space_group": "C2/m", "property": "relaxed structure and formation energy", "method": {"name": "r²SCAN", "program": "dft", "known_error": "On alloys and other crystals with few anions or none in our tests, it missed measured formation enthalpies by 0.05 eV per atom and volumes by 1.5% on average. Its competing phases and elements may have used any of our builds. Put on one zero, their energies agreed within 0.13 meV per atom in nine of ten, but about one magnetic run in fifty ended in another state."}, "notes": ["A learned potential took the relaxation's first steps, and DFT finished it. No distortion of lower symmetry was looked for, except any that an order of spins or orbitals brings, so the crystal may be unstable against one.", "The values with spin–orbit coupling rest on a further run, with no atom moved and the spins started along c. All the others leave it out.", "The hull is built from a list of measured and predicted phases of these elements, in the same method. Most of those were relaxed by a learned potential and then loosely by DFT, which in a few left the potential's cell as it was.", "In our tests the cohesive energies of 22 transition metals missed by 0.4 eV per atom on average, and a compound carries its elements' errors in proportion.", "The states at the Fermi level are averaged over about 0.1 eV.", "A label such as Sc1 counts that element's sites, in the structure's order.", "The formation energy is relative to hcp Sc (ferromagnetic in r²SCAN, unlike the real metal; the moments lower that metal by about 40 meV per Sc atom), hcp Hf and ω-Zr (lower in r²SCAN than its usual form)."], "caution": "Some of these results are doubtful; see the notes after them.", "structure": {"cell": {"a": 21.594, "b": 3.236, "c": 5.611, "beta": 105.07}, "sites": [["Sc", "4i", 0.1251, 0, 0.4579], ["Sc", "4i", 0.376, 0, 0.0426], ["Hf", "2a", 0, 0, 0], ["Zr", "2d", 0, 0.5, 0.5], ["Zr", "4i", 0.2493, 0, 0.249]], "relaxed_in": "r²SCAN", "before_relaxation": {"source": "a calculated one from the Alexandria database", "space_group": "C2/m", "cell": {"a": 21.504, "b": 3.221, "c": 5.582, "beta": 105.03}, "sites": [["Sc", "4i", 0.125, 0, 0.4582], ["Sc", "4i", 0.3759, 0, 0.0418], ["Hf", "2a", 0, 0, 0], ["Zr", "2d", 0, 0.5, 0.5], ["Zr", "4i", 0.2496, 0, 0.2496]]}}, "values": {"formation_energy_eV_per_atom": 0.055, "energy_above_hull_meV_per_atom": 69, "cohesive_energy_eV_per_atom": 4.89, "band_gap_eV": 0.0, "states_at_fermi_level_per_eV_per_atom": 1.56, "unenhanced_sommerfeld_coefficient_mJ_per_K2_per_mol_of_atoms": 3.67, "density_g_per_cm3": 5.54, "volume_Å3_per_atom": 23.66, "magnetic_order": "ferromagnetic", "kind_of_order_is_decided_in_this_method": false, "net_moment_μB_per_formula_unit": 1.12, "formation_energy_with_spin_orbit_eV_per_atom": 0.052, "band_gap_with_spin_orbit_eV": 0.0, "dimensions_of_bonding": 3, "is_polar": false, "nearest_neighbours_Å": {"Sc–Hf": 3.19, "Sc–Zr": 3.19}, "neighbours": {"Sc1": "5 Zr (1 at 3.19, 2 at 3.21 and 2 at 3.22 Å), 1 Hf at 3.21 Å and 6 Sc at 3.24 Å [anticuboctahedron]", "Sc2": "2 Hf at 3.19 Å, 4 Zr (1 at 3.19, 2 at 3.21 and 1 at 3.24 Å) and 6 Sc at 3.24 Å [anticuboctahedron]", "Hf": "6 Sc (4 at 3.19 and 2 at 3.21 Å), 2 Hf at 3.24 Å and 4 Zr at 3.24 Å [cuboctahedron]", "Zr1": "6 Sc (2 at 3.19 and 4 at 3.21 Å), 2 Zr at 3.24 Å and 4 Hf at 3.24 Å [cuboctahedron]", "Zr2": "6 Sc at 3.19 to 3.24 Å and 6 Zr at 3.24 Å [cuboctahedron]"}, "lowest_mixture_of_other_formulas": [{"formula": "Sc", "share_of_atoms": 0.484}, {"formula": "HfZr2", "space_group": "P6/mmm", "share_of_atoms": 0.375, "formation_energy_eV_per_atom": -0.03, "structure_is_from": "OQMD"}, {"formula": "ScZr8", "space_group": "P6/mmm", "share_of_atoms": 0.141, "formation_energy_eV_per_atom": -0.02, "structure_is_by_analogy": true}], "energy_above_that_mixture_meV_per_atom": 69}, "notes_on_the_results": {"notes": ["Another structure of this formula, one from Alexandria in space group Pmn2_1, lies 47 meV per atom below the crystal. That structure has a formation energy of 0.008 eV per atom and 23.8 Å³ per atom, and is listed with 16 atoms in its primitive cell. On its own mesh of k-points, that structure's gap is zero in r²SCAN.", "The magnetic order is undecided, since the lowest states are too close to rank with confidence. DFT often gives a metal weak moments that the real one lacks, so this one's may not be real.", "Its states at the Fermi level have no value with spin–orbit coupling, since the ground state and the further runs with it and without it don't all have the same net moment, which may or may not be the coupling's doing."]}, "run_times": {"relaxation_and_ground_state": ["The learned potential PET-MAD, first guess at the structure, which DFT may not use (8 atoms): 8 s on 4 vCPUs (AMD EPYC).", "r²SCAN single point, 12 runs (8 atoms): from 18 s (192 k-points, light settings) to 2.2 min (192 k-points, spin-polarised, light settings) on 4 vCPUs (Intel Xeon), summing to 13 min.", "r²SCAN single point, 2 runs (8 atoms, 512 k-points): 9 s and 66 s (spin-polarised) on 16 vCPUs.", "r²SCAN relaxation, 2 runs (8 atoms): 22 s (512 k-points, 4 steps) and 27 s (192 k-points, spin-polarised, 5 steps) on 16 vCPUs.", "r²SCAN single point with band energies (8 atoms, 512 k-points, bands at 344 k-points, spin-polarised): 51 s on 16 vCPUs (AMD EPYC).", "r²SCAN single point with density of states (8 atoms, 135 k-points, 1,080-point k-mesh for the density of states, spin-polarised): 26 s on 16 vCPUs (AMD EPYC).", "r²SCAN+SOC single point with density of states (8 atoms, 135 k-points, 1,080-point k-mesh for the density of states): 1.7 min on 16 vCPUs (AMD EPYC).", "Together these used 2.2 vCPU-hours."]}}